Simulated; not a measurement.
{"formula": "SrAu5", "space_group": "P6/mmm", "property": "surface energy and work function", "of": {"face": "(1 1 -2 1)", "terminations": ["Au, with SrAu4 at 1.21 Å beneath it as cut", "SrAu4, with Au at 1.21 Å beneath it as cut"]}, "method": {"name": "r²SCAN on a slab", "program": "dft", "known_error": "In our r²SCAN tests, work functions were 0.2 eV too low on average and up to 0.7 (37 faces of 16 crystals), and five elements' mean surface energies within 21% of measurement; compounds' are untested."}, "notes": ["The surface stress is rough: in our test on one face of a metal, it went from 0.8 to 1.9 N/m with the mesh and the thickness.", "The cut breaks 22.6 Au–Au (2.82 to 3.27 Å) and 22.6 Sr–Au (3.27 to 3.65 Å) bonds per nm², for the two new faces together.", "The slab's two sides differ, so its energy and stress are their means, and any pair of numbers is in the order of the terminations.", "The slab is bare and stoichiometric. A learned potential (PET-OMat) chose its cut and starting positions, from which r²SCAN relaxed it, with its middle held. A reconstruction may have been missed, and no other thickness was tried.", "The values leave out spin–orbit coupling."], "caution": "The crystal's structure or ground state is in some doubt; see the notes after the results.", "structure": {"cell": {"a": 5.661, "c": 4.607}, "sites": [["Sr", "1a", 0, 0, 0], ["Au", "2c", "1/3", "2/3", 0], ["Au", "3g", 0.5, 0, 0.5]], "relaxed_in": "r²SCAN", "starting_structure": "a measured one from the Crystallography Open Database", "slab": {"atoms": 30, "thickness_A": 12.1, "surface_cell": {"a": 7.3, "b": 7.3, "gamma": 84.4}}}, "values": {"mean_surface_energy_J_per_m2": 0.83, "work_function_eV": [4.17, 4.05], "mean_tensile_surface_stress_averaged_over_directions_N_per_m": 1.3, "outer_atoms_move_out_from_slab_middle_A": [{"Au": -0.45}, {"Sr": -0.1, "Au": -0.03}]}, "ground_state": {"method": "r²SCAN", "program": "dft", "energy_above_hull_meV_per_atom": 0, "magnetic_order": "none"}, "notes_on_the_results": {"notes": ["Another cut of this face gives 0.82 J/m².", "The remaining notes are on the crystal's structure and ground state.", "Learned potentials relaxed some other structures of this formula and put them higher, and DFT didn't calculate them, so one may still be lower."]}, "run_times": {"this_property": ["The learned potential PET-OMat, first guess at the structure, which DFT may not use (6 atoms): 12 s on 4 vCPUs (AMD EPYC).", "The learned potential PET-OMat, screening and relaxations of candidate slabs, 4 runs (at most 112 atoms): from 32 s (1 face) to 2.3 min (12 faces) on 16 vCPUs, summing to 4.4 min.", "r²SCAN relaxation in a fixed cell, 6 runs (cell with vacuum): from 16 s (18 atoms, 49 k-points, 4 steps) to 2.6 min (60 atoms, 15 k-points, 5 steps) on 16 vCPUs (AMD EPYC), summing to 6.9 min.", "r²SCAN single point, 7 runs: from 28 s (18 atoms, 120 k-points, cell with vacuum) to 2.6 min (60 atoms, 32 k-points, cell with vacuum) on 16 vCPUs (AMD EPYC), summing to 10 min.", "r²SCAN single point, 4 runs: from 14 s (6 atoms, 1,500 k-points) to 57 s (6 atoms, 1,728 k-points) on 4 vCPUs (AMD EPYC), summing to 2.8 min.", "Together these used 5.9 vCPU-hours.", "These runs were for 6 cuts of its faces together."]}}